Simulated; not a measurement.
{"fragment": "Al(CH3CH(CH2)CH3)I2", "formula": "AlC4H9I2", "abbreviations": {"CH3CH(CH2)CH3": "isobutyl, C4H9"}, "face": "Al₃Ta(110)", "about": "Part of a network of reactions for the thermal atomic layer deposition of Al3Ta on itself. The slab was cut from the crystal at rev-vdW-DF2's lattice (a = 3.846, c = 8.550 Å), and is 8.1 Å thick, with its lowest 57% of atoms held and Al outermost. In rev-vdW-DF2 it had the lowest surface energy of 23 endings of 9 low-index faces that aren't polar, each in its smallest cell, at chemical potentials midway between those of the film's equilibria with its two neighbouring solids. In rev-vdW-DF2's tests of this slab with Cl, CO and an adatom, a finer k-mesh than the energies' moved an energy of adsorption by up to 0.01 eV (0.7%), a wider cell (where the site was the same) by 0.01 eV (0.6%), and more held layers by 0.04 eV (2.3%), where the percentages are of those energies' mean size.", "method": "Plane-wave PAW DFT. rev-vdW-DF2 made the structures and vibrations, from starts that learned potentials proposed, and r²SCAN+rVV10, optB88-vdW and RPBE are single points on those structures. optB88-vdW is close kin to rev-vdW-DF2, so their agreement shows little, and RPBE has no dispersion, so it binds large fragments too weakly. A star marks what is adsorbed. Each fragment is alone in its cell on a clean face, where a film that grows is crowded and rough. Energies are electronic, with no zero-point energy unless they say so. The slab is Al66Ta18, with its lowest 48 atoms held, in a cell of 1.40 nm² by 27.5 Å, with a dipole correction. Its k-mesh is 2×2 shifted for structures and 3×3 for energies, which are extrapolated from a Gaussian smearing of 0.2 eV. Each energy had a search for lower electronic states. rev-vdW-DF2's also tested for a magnet, and the other methods have spin only where it found one. Free molecules and solids were relaxed in rev-vdW-DF2 too, in cells and meshes of their own, and each method has one cutoff for them and the slab. Atoms count as bonded within 1.22 times the sum of their covalent radii plus 0.1 Å, and hollows of different stacking aren't told apart. Wavenumbers are with the slab held still, so by the reduced mass the stretch of a bond to one of its atoms is too low, by up to about half where that atom is much the lighter.", "search": "The learned potential PET-MAD relaxed 112 starts, which were made by docking it at random sites. It then tried 96 changes to the lowest. Another learned potential relaxed 144 more starts. DFT relaxed 5 of the proposed structures.", "known_errors": ["Against 9 binding energies of H, O and small molecules on Ru, Rh and Ir, derived from measurements, the mean absolute error was 0.33 eV (29% of the mean size) in rev-vdW-DF2, 0.49 (43%) in r²SCAN+rVV10, 0.33 (29%) in optB88-vdW and 0.29 (25%) in RPBE. In rev-vdW-DF2, all of them were too strong. RPBE's error is mostly that of NH₃ and two alkanes, which it binds too weakly or not at all. In rev-vdW-DF2, 7 differences between them of over 0.2 eV (0.61 on average) were 25% off, and 100% had the right sign. So rev-vdW-DF2 missed our pass mark (0.2 eV and 25%, with differences under 50% off and 85% right in sign). Trends between faces are barely tested. No measured case had a halogen, a precursor or a large ligand, or was on Mo or a compound.", "In all 26 whole reactions that were checked against tabulated enthalpies (of metal halides, carbonyls and RuO₄), all four methods put the way from the gaseous precursor to the film too far uphill, by a mean 1.6 to 1.9 eV a molecule (47% to 57% of the mean size). Their spread doesn't show this error, and how it's shared among the steps is unknown.", "A random 75 early fragments were searched again, about three times as hard and from another seed. In rev-vdW-DF2 that found a state over 0.1 eV lower (3% of a mean formation energy) in 6 of them, by at most 0.8 eV. The larger ones among them had had about 50 to 65 starts on PET-MAD, where later ones have 112."], "first_starts_that_became_something_else_on_PET-MAD": {"Al(CH3CH(CH2)CH3)I* + I*": 11}, "adsorption_energy_eV": {"reaction": "Al(CH3CH(CH2)CH3)I2(g) → Al(CH3CH(CH2)CH3)I2*", "rev-vdW-DF2": -2.33, "r²SCAN+rVV10": -2.42, "optB88-vdW": -2.35, "RPBE": -0.97, "range": "1.45 eV, 72% of their mean size (0.09 eV without RPBE)", "signs": "agree"}, "formation_energy_eV": {"reaction": "Al(solid) + 4 CH4(g) + 2 HI(g) → Al(CH3CH(CH2)CH3)I2* + 4.5 H2(g)", "rev-vdW-DF2": -1.73, "r²SCAN+rVV10": -1.57, "optB88-vdW": -1.97, "RPBE": 0.26, "range": "2.23 eV, 161% of their mean size (0.40 eV without RPBE)", "signs": "differ, but only by RPBE's"}, "desorption": {"about": "Whole, by detailed balance with an ideal gas, assuming that every collision sticks with no barrier, on 15 sites a nm². It may react sooner. The adsorbate's atoms vibrate harmonically on a rigid slab, with imaginary modes and those under 50 cm⁻¹ raised to that, which understates the entropy of what is loosely bound.", "°C": [200, 300, 400], "rev-vdW-DF2_zero_point_change_on_adsorbing_eV": -0.01, "free_energy_of_adsorption_at_10_Pa_eV": {"rev-vdW-DF2": [-0.88, -0.59, -0.3], "r²SCAN+rVV10": [-0.96, -0.67, -0.38], "optB88-vdW": [-0.89, -0.6, -0.31], "RPBE": [0.49, 0.78, 1.07]}, "log10_rate_constant_per_s": {"rev-vdW-DF2": [-5.7, -1.6, 1.3], "r²SCAN+rVV10": [-6.6, -2.3, 0.7], "optB88-vdW": [-5.8, -1.7, 1.3], "RPBE": [8.8, 10.4, 11.6], "range": [15.4, 12.7, 10.9], "range_without_RPBE": [0.9, 0.7, 0.6]}}, "in_rev-vdW-DF2": {"bonded": "Al to 4 Al and 1 Ta; I to 1 Al (×2)", "bonds_to_the_slab_Å": {"Al1–Ta(s)": [2.79], "Al1–Al(s)": [2.99, 3.02, 3.05, 3.09], "I15–Al(s)": [2.75], "I16–Al(s)": [2.75]}, "own_bonds_Å": {"Al1–C2": 2.0, "C2–C5": 1.54, "C5–C7": 1.53, "C5–C11": 1.53, "Al1–I15": 2.87, "Al1–I16": 2.84}, "bader_charge_e": -0.87, "bader_charges_e": {"Al1": 1.32, "C2": -0.66, "C5": 0.07, "C7": 0.01, "C11": 0.02, "I15": -0.71, "I16": -0.72}, "work_function_eV": {"clean": 4.01, "with_it": 4.29}, "d_band_centre_of_the_bonded_atoms_when_clean_eV": 0.47, "largest_move_of_a_slab_atom_Å": 0.12, "wavenumbers_cm-1": "17 27 41 59 65 73 83 91 93 112 133 169 211 220 242 273 339 374 418 594 626 806 889 931 937 995 1049 1139 1155 1177 1290 1301 1344 1362 1378 1422 1433 1442 1447 2822 2864 2911 2920 2923 2971 2980 2984 2988", "poses_and_their_eV_above_it_on_the_structures_mesh": [["Al to 4 Al and 1 Ta; I to 1 Al (×2)", 0.0], ["Al to 4 Al and 1 Ta; I to 1 Al (×2)", 0.05]], "structure_Å": "Al1 0.00 0.00 1.61; C2 -1.38 0.54 2.96; H3 -1.44 1.64 2.86; H4 -0.93 0.37 3.96; C5 -2.79 -0.05 2.90; H6 -3.10 -0.12 1.84; C7 -2.85 -1.46 3.50; H8 -3.86 -1.89 3.42; H9 -2.15 -2.15 3.01; H10 -2.59 -1.43 4.57; C11 -3.81 0.86 3.60; H12 -3.81 1.87 3.15; H13 -4.84 0.46 3.52; H14 -3.57 0.97 4.67; I15 1.93 1.76 2.79; I16 1.12 -2.31 2.82; Ta(s) 0.14 -0.03 -1.18; Al(s) 1.55 -2.21 0.10; Al(s) -1.24 2.15 -0.05; Al(s) -1.25 -2.19 -0.05; Al(s) 1.54 2.16 0.10"}, "run_times": ["a search for a fragment's poses with the learned potential PET-MAD (100 atoms): 778 s on 16 vCPUs (Intel Xeon).", "relaxations with a learned potential, and not DFT (100 atoms): 28 s on one shared H100.", "rev-vdW-DF2 relaxation of a slab, 6 runs (84 to 100 atoms): 35 to 1,014 s each on 16 vCPUs (AMD EPYC, Intel Xeon).", "rev-vdW-DF2 single point on a slab, with a search for lower electronic states, 3 runs (84 to 100 atoms): 17 to 232 s each on 16 vCPUs (AMD EPYC).", "r²SCAN+rVV10 single point on a slab, with a search for lower electronic states, 2 runs (84 to 100 atoms): 101 to 236 s each on 16 vCPUs (AMD EPYC).", "optB88-vdW single point on a slab, with a search for lower electronic states, 2 runs (84 to 100 atoms): 38 to 159 s each on 16 vCPUs (AMD EPYC, Intel Xeon).", "RPBE single point on a slab, with a search for lower electronic states, 2 runs (84 to 100 atoms): 43 to 78 s each on 16 vCPUs (AMD EPYC, Intel Xeon).", "rev-vdW-DF2 force constants of an adsorbate by finite differences in the DFT code, 3 runs (100 atoms): 573 to 878 s each on 16 vCPUs (AMD EPYC, Intel Xeon)."]}